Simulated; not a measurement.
{"reaction": "In(triaz)3 → In(triaz)2 + triaz", "what": "Loss of triaz from tris(1,3-diisopropyltriazenido)indium as a radical, in the gas", "ligands": {"triaz": "1,3-diisopropyltriazenido"}, "about": "Each species is calculated as one uncharged molecule in vacuum, in its lowest form found, whatever its form in a real solid, liquid or vapour. Molecules are chosen to fill series, and some have never been made.", "series": ["Loss of triaz from M(triaz)3 as a radical, in the gas", "Loss of X from InX3 as a radical, in the gas"], "method": {"program": "The DFT code, in Gaussian basis sets, with all electrons and scalar relativity (X2C).", "structures": "Shapes, conformers and spins were searched with the learned potential OrbMol-v2. The lowest few of each spin were then relaxed in PBE0-D3(BJ), which also gave the harmonic vibrations. That used x2c-TZVPPall on C and H, and the energies' basis on other atoms.", "energies": "Single points on those structures, each with a search for lower electronic states, in x2c-TZVPPall (quadruple zeta from K on) with added diffuse functions, and with no counterpoise correction. Open shells are unrestricted, and so is a singlet where that lowers it. Each species has the spin that is lowest in ωB97M-V, which is the main method. ωB97M(2) is a double hybrid.", "thermal_terms": "An ideal gas at 1 bar, of rigid rotors with PBE0-D3(BJ)'s unscaled harmonic vibrations. The entropy of modes under about 100 cm⁻¹ is damped by Grimme's formula. Only one conformer counts, so entropies and free energies of floppy molecules are rough. All the methods share these terms, and the spin–orbit shift.", "charges_and_bond_orders": "Intrinsic charges and spin populations come from the DFT code's own form of intrinsic atomic orbitals, and bond orders are Wiberg–Mayer indices in similar orbitals.", "spin_orbit_coupling": "Its shift is that of self-consistent two-component PBE0, in a triple-zeta basis with spin–orbit core potentials on heavy atoms. A light degenerate radical has its first-order lowering instead, and a free F, Cl or Br atom has its hydride's shift plus that lowering (an atom's from the DFT code's built-in PBE atom)."}, "check_against_measurements": "This reaction counts as unchecked, as the check had too few cases like it. On 36 measured main-group bond enthalpies (nearly all to H, halogens or alkyls, and none of them to Ga or In), ωB97M-V is off by a mean of 10 kJ/mol (3.1%), and passes the marks that were set beforehand.", "check_of_the_search": "Of 139 random reactions that were searched again, with 2.5 times the effort and other random starts, 0 of 263 species and 2 of 32 saddles came out over 4 kJ/mol lower. The largest fall in a barrier was 41 kJ/mol (13%). The reaction enthalpies moved by a mean of 0.1 kJ/mol (0.04%). That leaves out 1 whose repeat hadn't ended.", "products_less_reactants": {"enthalpy_at_298_K_kJ_per_mol": {"ωB97M-V": 344.9, "PBE0-D3(BJ)": 317.2, "r²SCAN-D4": 297.0, "ωB97M(2)": 346.2}, "agreement": "The 4 values agree on its sign. They span 49 kJ/mol, or 14% of ωB97M-V's.", "its_parts_kJ_per_mol": {"ωB97M-V electronic energy": 355.2, "spin–orbit shift": -0.1, "PBE0-D3(BJ) zero-point energy": -11.1, "heating to 298 K": 0.9}, "PBE0-D3(BJ)_entropy_at_298_K_J_per_mol_K": 257, "ωB97M-V_Gibbs_energy_at_1_bar_kJ_per_mol": {"298 K": 268, "500 K": 213, "700 K": 159}, "D3(BJ)_dispersion's_part_of_PBE0's_value_kJ_per_mol": 47.3}, "the_broken_bond_in_PBE0-D3(BJ)": {"ligand": "triaz", "binds": "by 2 of its 2 possible donor atoms", "distances_Å": {"In–N": [2.26, 2.261]}, "sum_of_those_bonds'_orders": 0.89, "ligand's_intrinsic_charge_e": -0.26, "ligand's_Bader_charge_e": -0.59, "electronic_energy_to_part_the_unrelaxed_fragments_kJ_per_mol": 364, "their_relaxation_afterwards_kJ_per_mol": {"the rest": -6, "the ligand": -31}}, "ceilings_on_the_rate": {"method": "A rough ceiling, as no path was searched: the equilibrium constant, times the rate at which the two products would rejoin if every collision of hard spheres 5 Å across did so, and at most kT/h. A barrier to rejoining, a change of spin or the need to line up makes the real rate lower, perhaps by powers of ten. It's the forward rate alone, in the high-pressure limit, so a small molecule at a reactor's pressure can be far slower, and a surface far faster. The rates aren't checked against measurements, and an error of 10 kJ/mol changes one 8-fold at 300 °C. The methods share their entropies, whose error can be tenfold too, and isn't in the spread.", "200 °C": {"log10_of_the_rate_per_s": {"ωB97M-V": -14.8, "PBE0-D3(BJ)": -11.7, "r²SCAN-D4": -9.5, "ωB97M(2)": -14.9}, "spread_across_methods_in_powers_of_ten": 5.4, "in_ωB97M-V": {"set_by": "the products' parting", "ΔH_kJ_per_mol": 343, "log10_of_the_prefactor_of_exp(−ΔH/RT)_per_s": 23.1}}, "300 °C": {"log10_of_the_rate_per_s": {"ωB97M-V": -8.1, "PBE0-D3(BJ)": -5.6, "r²SCAN-D4": -3.7, "ωB97M(2)": -8.2}, "spread_across_methods_in_powers_of_ten": 4.5, "in_ωB97M-V": {"set_by": "the products' parting", "ΔH_kJ_per_mol": 342, "log10_of_the_prefactor_of_exp(−ΔH/RT)_per_s": 23.1}}, "400 °C": {"log10_of_the_rate_per_s": {"ωB97M-V": -3.4, "PBE0-D3(BJ)": -1.2, "r²SCAN-D4": 0.3, "ωB97M(2)": -3.5}, "spread_across_methods_in_powers_of_ten": 3.8, "in_ωB97M-V": {"set_by": "the products' parting", "ΔH_kJ_per_mol": 341, "log10_of_the_prefactor_of_exp(−ΔH/RT)_per_s": 23.1}}}, "species": [{"species": "In(triaz)3", "name": "tris(1,3-diisopropyltriazenido)indium", "formula": "C18H42InN9", "spin": "singlet", "starts_relaxed": {"by the learned potential": 56, "by DFT, until clearly higher": 2}, "in_PBE0-D3(BJ)": {"bonds_to_the_centre": [{"ligand": "triaz", "count": 3, "binds": "by 2 of its 2 possible donor atoms", "distances_Å": {"In–N": [2.26, 2.261]}, "sum_of_those_bonds'_orders": 0.89, "ligand's_intrinsic_charge_e": -0.26}], "angles_degrees": {"N–In–N": [56, 103, 104, 150]}, "centre's_charge_e": {"intrinsic": 0.76, "Bader": 1.76}, "dipole_moment_D": 0.0, "highest_filled_level_eV": -6.11, "orbital_gap_eV": 5.77, "zero_point_energy_kJ_per_mol": 1611.1, "entropy_at_298_K_J_per_mol_K": 885, "strongest_harmonic_infrared_bands_[cm⁻¹,km/mol]": [[1442, 484], [1459, 463], [1459, 475], [3047, 334], [3131, 559]], "atoms_Å": "In 0.000 0.000 0.000; C 2.011 -0.344 -3.520; C 2.349 0.784 -2.554; C 3.645 0.509 -1.812; N 1.266 0.960 -1.607; N 0.549 2.011 -1.744; N -0.459 1.997 -0.956; C -1.259 3.204 -0.902; C -1.037 3.911 0.427; C -2.724 2.864 -1.111; H 1.835 -1.272 -2.970; H 2.828 -0.511 -4.224; H 1.108 -0.109 -4.084; H 2.443 1.720 -3.114; H 3.559 -0.406 -1.222; H 3.891 1.331 -1.138; H 4.471 0.380 -2.513; H -0.918 3.853 -1.715; H -1.297 3.248 1.256; H 0.009 4.199 0.540; H -1.653 4.809 0.499; H -2.878 2.375 -2.074; H -3.338 3.765 -1.080; H -3.074 2.192 -0.325; C -2.474 -1.678 2.755; C -2.213 -0.179 2.780; C -3.395 0.600 2.229; N -1.021 0.125 2.012; N 0.014 0.479 2.675; N 1.042 0.579 1.920; C 2.241 1.127 2.523; C 2.499 2.525 1.981; C 3.419 0.204 2.262; H -3.384 -1.925 3.304; H -1.640 -2.221 3.202; H -2.589 -2.025 1.725; H -2.020 0.135 3.811; H -3.582 0.322 1.189; H -4.299 0.385 2.801; H -3.208 1.674 2.269; H 2.060 1.188 3.602; H 2.603 2.495 0.893; H 3.415 2.944 2.402; H 1.670 3.191 2.223; H 3.234 -0.790 2.673; H 4.328 0.601 2.716; H 3.595 0.106 1.189; C -3.663 -1.098 -1.486; C -2.374 -1.615 -2.100; C -2.047 -0.893 -3.400; N -1.282 -1.455 -1.161; N -0.565 -2.490 -0.932; N 0.451 -2.205 -0.209; C 1.253 -3.321 0.252; C 1.047 -3.522 1.747; C 2.716 -3.079 -0.079; H -3.572 -0.035 -1.252; H -3.900 -1.634 -0.566; H -4.496 -1.217 -2.181; H -2.472 -2.687 -2.300; H -2.871 -0.978 -4.111; H -1.866 0.167 -3.207; H -1.150 -1.311 -3.857; H 0.904 -4.211 -0.281; H 1.316 -2.613 2.290; H 0.003 -3.750 1.964; H 1.666 -4.341 2.120; H 2.857 -2.957 -1.154; H 3.074 -2.176 0.420; H 3.331 -3.915 0.258"}}, {"species": "In(triaz)2", "name": "bis(1,3-diisopropyltriazenido)indium", "formula": "C12H28InN6", "spin": "doublet", "⟨S²⟩_in_ωB97M-V": 0.755, "starts_relaxed": {"by the learned potential": 48, "by DFT, until clearly higher": 2}, "in_PBE0-D3(BJ)": {"bonds_to_the_centre": [{"ligand": "triaz", "count": 1, "binds": "by 2 of its 2 possible donor atoms", "distances_Å": {"In–N": [2.238, 2.346]}, "sum_of_those_bonds'_orders": 0.94, "ligand's_intrinsic_charge_e": -0.23}, {"ligand": "triaz", "count": 1, "binds": "by 2 of its 2 possible donor atoms", "distances_Å": {"In–N": [2.244, 2.336]}, "sum_of_those_bonds'_orders": 0.94, "ligand's_intrinsic_charge_e": -0.24}], "angles_degrees": {"N–In–N": [55, 100, 103, 143]}, "centre's_charge_e": {"intrinsic": 0.47, "Bader": 1.13}, "centre's_intrinsic_spin_population": 0.72, "dipole_moment_D": 0.17, "highest_filled_level_eV": -5.0, "orbital_gap_eV": 2.54, "zero_point_energy_kJ_per_mol": 1070.9, "entropy_at_298_K_J_per_mol_K": 704, "strongest_harmonic_infrared_bands_[cm⁻¹,km/mol]": [[1346, 229], [1407, 166], [1443, 377], [1454, 463], [3131, 205]], "atoms_Å": "In 0.000 0.000 0.000; C 0.818 -4.079 -0.854; C 1.824 -3.168 -0.163; C 1.880 -3.432 1.329; N 1.484 -1.775 -0.388; N 2.006 -1.227 -1.413; N 1.503 -0.075 -1.657; C 2.149 0.723 -2.680; C 3.104 1.722 -2.040; C 1.086 1.415 -3.513; H -0.186 -3.905 -0.458; H 1.071 -5.129 -0.695; H 0.799 -3.886 -1.927; H 2.813 -3.339 -0.602; H 0.912 -3.217 1.790; H 2.633 -2.809 1.812; H 2.120 -4.478 1.527; H 2.721 0.036 -3.313; H 2.562 2.380 -1.358; H 3.875 1.201 -1.470; H 3.591 2.338 -2.800; H 0.432 0.687 -3.995; H 1.543 2.037 -4.285; H 0.471 2.060 -2.881; C 3.404 0.546 2.148; C 2.043 0.920 2.717; C 1.537 -0.125 3.698; N 1.089 1.079 1.638; N 0.679 2.264 1.387; N -0.090 2.305 0.371; C -0.674 3.600 0.060; C -1.902 3.370 -0.800; C 0.333 4.510 -0.628; H 4.134 0.400 2.947; H 3.770 1.329 1.482; H 3.331 -0.379 1.573; H 2.117 1.887 3.225; H 1.407 -1.086 3.197; H 2.247 -0.264 4.515; H 0.576 0.173 4.121; H -0.983 4.070 1.001; H -1.627 2.876 -1.736; H -2.381 4.319 -1.048; H -2.628 2.739 -0.286; H 1.216 4.642 -0.002; H -0.104 5.492 -0.822; H 0.649 4.082 -1.582"}}, {"species": "triaz", "name": "the neutral radical of the 1,3-diisopropyltriazenido ligand", "formula": "C6H14N3", "smiles": "CC(C)[N]N=NC(C)C", "spin": "doublet", "⟨S²⟩_in_ωB97M-V": 0.764}], "run_times": ["search over shapes, conformers and spins, with the learned potential OrbMol-v2, 3 runs (23 to 70 atoms): 96 to 1,886 s each on 4 vCPUs (AMD EPYC, Intel Xeon).", "PBE0-D3(BJ) relaxations and vibrations, in the DFT code (70 atoms): 118 s on one H200.", "single points in four functionals, with PBE0's charges and bond orders, in the DFT code (70 atoms): 53 s on one H200.", "PBE0-D3(BJ) relaxations and vibrations, in the DFT code (47 atoms): 1,281 s on 32 vCPUs (AMD EPYC).", "single points in four functionals, with PBE0's charges and bond orders, in the DFT code (47 atoms): 362 s on 32 vCPUs (AMD EPYC).", "PBE0-D3(BJ) relaxations and vibrations, in the DFT code (23 atoms): 204 s on 8 vCPUs (AMD EPYC).", "single points in four functionals, with PBE0's charges and bond orders, in the DFT code (23 atoms): 75 s on 8 vCPUs (AMD EPYC).", "PBE0 single points without and with spin–orbit coupling, in the DFT code (70 atoms): 99 s on 32 vCPUs (Intel Xeon).", "PBE0 single points without and with spin–orbit coupling, in the DFT code (47 atoms): 1,277 s on 16 vCPUs (AMD EPYC).", "PBE0 single points without and with spin–orbit coupling, in the DFT code (23 atoms): 44 s on 8 vCPUs (AMD EPYC).", "PBE0-D3(BJ) single points of the two unrelaxed fragments, in the DFT code (47 atoms): 26 s on 32 vCPUs (Intel Xeon)."]}